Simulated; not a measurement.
{"formula": "TiTaMoGa", "space_group": "P4mm", "property": "electric field gradients and quadrupole couplings", "method": {"name": "r²SCAN", "program": "dft", "known_error": "In our tests on 74 crystals, 83 quadrupole couplings of various elements lay typically 10% from the measured ones, and within 25% four times in five, though small ones can be far off."}, "notes": ["The gradients are for atoms at rest. Vzz is the tensor's principal value of largest size. A coupling is the size of eQVzz/h, for the isotope's tabulated quadrupole moment Q (Stone, IAEA, INDC(NDS)-0833, 2021).", "Spin–orbit coupling is left out, which can move the gradients at and beside Ta. In our tests it moved some heavy elements' by next to nothing, and Bi's in Bi₂Se₃ by over half."], "caution": "Some of these results are doubtful; see the notes after them.", "values": {"sites": {"Ti": {"Vzz_1e21_V_per_m2": -1.84, "asymmetry": 0.0, "isotope": "49Ti", "quadrupole_coupling_size_MHz": 11.0, "highest_NQR_line_MHz": 2.36}, "Ta": {"Vzz_1e21_V_per_m2": -3.89, "asymmetry": 0.0, "isotope": "181Ta", "quadrupole_coupling_size_MHz": 298, "highest_NQR_line_MHz": 63.9}, "Mo": {"Vzz_1e21_V_per_m2": 7.25, "asymmetry": 0.0, "isotope": "95Mo", "quadrupole_coupling_size_MHz": 3.86, "highest_NQR_line_MHz": 1.16}, "Ga": {"Vzz_1e21_V_per_m2": -3.42, "asymmetry": 0.0, "Vzz_axis": "along c (towards a neighbouring Mo)", "isotope": "69Ga", "quadrupole_coupling_size_MHz": 14.1, "highest_NQR_line_MHz": 7.07}}}, "structure": {"cell": {"a": 3.279, "c": 5.996}, "sites": [["Ti", "1a", 0, 0, 0], ["Ta", "1a", 0, 0, 0.4885], ["Mo", "1b", 0.5, 0.5, 0.2441], ["Ga", "1b", 0.5, 0.5, 0.7513]], "relaxed_in": "r²SCAN", "starting_structure": "a calculated one from the Alexandria database"}, "ground_state": {"method": "r²SCAN", "program": "dft", "energy_above_hull_meV_per_atom": 36, "magnetic_order": "none"}, "notes_on_the_results": {"notes": ["By Löwdin's projections, Ga's p orbital along the axis of Vzz holds 0.96 electrons, and the two across it 0.85 each on average. These counts move charge from anions to cations, so they compare only between sites with like neighbours, and to about 0.03 electron. In our tests an imbalance of under 0.2 electron followed the gradient poorly.", "At Ti, Ta and Mo, a coarser mesh of k-points may change the gradient by up to a quarter, or by 0.04 × 10²¹ V/m² where it is small."]}, "run_times": {"this_property": ["r²SCAN single point with electric field gradients (4 atoms, 14,976 k-points): 13 s on 16 vCPUs (AMD EPYC).", "r²SCAN single point with electric field gradients (4 atoms, 6,084 k-points): 49 s on 4 vCPUs (Intel Xeon).", "r²SCAN single point (4 atoms, 3,136 k-points): 38 s on 4 vCPUs (Intel Xeon).", "Together these used 9.3 vCPU-minutes."]}}